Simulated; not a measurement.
{"formula": "Tl3PS4", "space_group": "Pnma", "property": "relaxed structure and ground state", "method": {"name": "AM05", "program": "VASP 6.6.1", "in_general": "The crystal is relaxed with density functional theory in VASP, a plane-wave PAW code, using AM05, a GGA functional, with spin. DFT starts from a learned potential's guess (PET-MAD or PET-OMat) where that lies near the starting structure, and from the starting structure too where the guess goes far. A few collinear magnetic orders are tried wherever a moment survives, and the relaxation keeps the starting symmetry unless such an order lowers it. All this is at 0 K, for perfectly ordered crystals, without zero-point energy, spin–orbit coupling, a Hubbard U or long-range dispersion forces. VASP gives the energies, forces and stresses, and our own optimiser moves the atoms and the cell, with the stress corrected for the finite cutoff.", "caveats": ["Spin–orbit coupling, which is left out, may narrow this gap. In our tests on 202 insulators with thallium, pooled over methods from PBE and r²SCAN to hybrids and G₀W₀, it took 0.15 eV off the gap in the median, and up to 1.0."]}, "values": {"volume_Å3_per_atom": 27.66, "density_g_per_cm3": 5.8, "band_gap_eV": 2.15, "least_direct_gap_eV": 2.19, "magnetic_order": "none"}, "structure": {"cell": {"a": 8.972, "b": 10.849, "c": 9.093}, "sites": [["Tl", "4c", 0.0957, 0.25, 0.1117], ["Tl", "8d", 0.0666, 0.5541, 0.3026], ["P", "4c", 0.2192, 0.25, 0.5292], ["S", "4c", 0.0091, 0.25, 0.4419], ["S", "4c", 0.1959, 0.25, 0.7561], ["S", "8d", 0.1657, 0.5952, 0.9679]], "relaxed_in": "AM05", "starting_structure": "a measured one from the Crystallography Open Database", "before_relaxation": {"space_group": "Pnma", "cell": {"a": 8.733, "b": 10.849, "c": 8.959}, "sites": [["Tl", "4c", 0.1219, 0.25, 0.1115], ["Tl", "8d", 0.0551, 0.5488, 0.3029], ["P", "4c", 0.224, 0.25, 0.527], ["S", "4c", 0.011, 0.25, 0.438], ["S", "4c", 0.202, 0.25, 0.755], ["S", "8d", 0.16, 0.5964, 0.965]]}}, "measured": ["Measured at an unlisted temperature: a = 8.733 Å, b = 10.849 Å and c = 8.959 Å (Bulletin de la Societe Chimique de France, page 429, 1981; COD 1530880). The relaxed volume is 4.3% larger. In the measured cell, the relaxed fractional coordinates put every atom within 0.23 Å of its measured place."], "notes_on_the_results": {"notes": ["Relaxed Tl₃PS₄: space group Pnma, 32 atoms in the primitive cell, 27.66 Å³ per atom, 5.80 g/cm³", "Neighbours: Tl1 has 5 S at 2.97 to 3.74 Å and 2 Tl at 3.74 Å [2 more S at 4.02 Å]. Tl2 has 7 S at 3.04 to 3.61 Å and 1 Tl at 3.74 Å [1 more S at 4.18 Å]. P has 4 S (3 at 2.05 and 1 at 2.07 Å). S1 has 1 P at 2.05 Å and 5 Tl (1 at 3.10, 2 at 3.22 and 2 at 3.57 Å). S2 has 1 P at 2.07 Å and 5 Tl (2 at 3.04, 2 at 3.22 and 1 at 3.36 Å). S3 has 1 P at 2.05 Å and 4 Tl at 2.97 to 3.61 Å. The shortest Tl–P distance is 3.61 Å.", "Elemental S couldn't be calculated in AM05, so there is no formation energy.", "Magnetism: no moments survive from a start with parallel spins.", "Band gap (AM05): 2.15 eV, indirect, from a point near k = (0, 0, 0.33) to a point near k = (0, 0.22, 0). At their nearest, the two edges' k-points lie 0.26 Å⁻¹ apart. The least direct gap is 2.19 eV, at a point near k = (0.08, 0, 0). Spin–orbit coupling, which is left out, may narrow this gap. In our tests on 202 insulators with thallium, pooled over methods from PBE and r²SCAN to hybrids and G₀W₀, it took 0.15 eV off the gap in the median, and up to 1.0. Here k is in the reciprocal axes of the conventional cell."]}, "run_times": {"this_calculation": ["The learned potential PET-MAD, first guess at the structure, which DFT may not use (32 atoms): 10 s on 4 vCPUs (Intel Xeon).", "VASP, AM05 single point (32 atoms, 8 k-points, spin-polarised, light settings): 2.9 min on 32 vCPUs (AMD EPYC).", "The learned potential PET-OMat, finite-difference Hessian to precondition DFT's relaxation, 2 runs (32 atoms): 9 to 10 s each on 4 vCPUs (Intel Xeon).", "VASP, AM05 relaxation, 2 runs (32 atoms): 10 min (8 k-points, 5 steps) and 12 min (36 k-points, 3 steps) on 32 vCPUs (AMD EPYC).", "VASP, AM05 single point with band energies (32 atoms, 3×3×3 k-mesh, bands at 74 k-points): 15 min on 32 vCPUs (AMD EPYC).", "Together these used 21 vCPU-hours."]}}